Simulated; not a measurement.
{"formula": "TaRh2Pd", "space_group": "P4/mmm", "property": "plasma frequency and Fermi velocity", "method": {"name": "r²SCAN", "program": "The DFT code and BoltzTraP2 26.3.1", "known_error": "In our tests on 28 metals, its plasma frequencies missed the measured ones by 13% in the median and were mostly too high, most of all in the magnets Fe and FeSn, at 1.7 and 2.6 times the measured."}, "notes": ["BoltzTraP2 interpolated the bands from 765 irreducible k-points. The sums over the Fermi surface are at 300 K, without spin–orbit coupling. The plasma frequency is Drude's, unscreened. All electrons are taken to have one mean free path λ, which isn't calculated. Correlations that make electrons heavier are left out."], "values": {"plasma_frequency_eV": 4.64, "rms_fermi_velocity_1e5_m_per_s": 3.84, "resistivity_times_mean_free_path_1e-16_ohm_m2": 10.3, "lowest_plasma_frequency_eV": 4.45, "highest_plasma_frequency_eV": 4.72, "resistivity_times_mean_free_path_along_best_axis_1e-16_ohm_m2": 9.77, "resistivity_times_mean_free_path_along_worst_axis_1e-16_ohm_m2": 11.5}, "structure": {"cell": {"a": 3.937, "c": 3.784}, "sites": [["Ta", "1a", 0, 0, 0], ["Rh", "2e", 0, 0.5, 0.5], ["Pd", "1c", 0.5, 0.5, 0]], "relaxed_in": "r²SCAN", "starting_structure": "a calculated one from the Alexandria database"}, "ground_state": {"method": "r²SCAN", "program": "dft", "energy_above_hull_meV_per_atom": 32, "magnetic_order": "none"}, "notes_on_the_results": {"notes": ["The plasma frequency is 4.72 eV in the ab plane and 4.45 along c, with a root mean square of 4.64. On their own k-mesh, these sums have 0.82 states per eV and atom at the Fermi level.", "The resistivity times λ is 9.77 × 10⁻¹⁶ Ω m² in the ab plane and 11.5 along c, with a harmonic mean of 10.3."]}, "run_times": {"this_property": ["r²SCAN single point with band energies, 5 runs (4 atoms, 686 k-points): from 9 s (bands at 128 k-points) to 14 s (bands at 765 k-points) on 4 vCPUs (AMD EPYC), summing to 61 s.", "BoltzTraP2, band interpolation and Boltzmann transport, 3 runs (4 atoms, 6 bands): from 8 s (128 irreducible k-points) to 11 s (765 irreducible k-points) on 4 vCPUs (AMD EPYC), summing to 29 s.", "Together these used 6.0 vCPU-minutes."]}}